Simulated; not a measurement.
{"formula": "La2PdCuSi2", "space_group": "P-6m2", "property": "Bader charges", "method": {"name": "r²SCAN, with Bader's analysis of the density", "program": "our DFT code", "known_error": "In our tests on over 100 crystals, our DFT code's and VASP's mean charges of an element differed by 0.01 e in the median, and by about 0.3 e at most, in perchlorates, where our DFT code's match a calculation with all the electrons."}, "notes": ["Sites are numbered by element in the order of the structure's list, and are given only where an element's atoms differ by 0.05 e or more.", "A Bader charge is not an oxidation state: in a salt it's usually smaller, and in an alloy it also counts how the atoms share the space.", "Our own script averages the atoms' charges, and gives any maximum of the density on a bond between two like atoms of a non-metal or metalloid to those atoms.", "Electrons between the atoms, as in an electride, count as an atom's unless the density has a maximum there."], "values": {"mean_charges_e": {"La": 1.58, "Pd": -1.11, "Cu": -0.52, "Si": -0.77}, "charges_of_unlike_sites_e": {"Si1": -1.03, "Si2": -0.51}, "mean_basin_volumes_Å3": {"La": 22.3, "Pd": 23.2, "Cu": 18.4, "Si": 23.2}}, "structure": {"cell": {"a": 4.229, "c": 8.555}, "sites": [["La", "2g", 0, 0, 0.2495], ["Pd", "1c", "1/3", "2/3", 0], ["Cu", "1f", "2/3", "1/3", 0.5], ["Si", "1d", "1/3", "2/3", 0.5], ["Si", "1e", "2/3", "1/3", 0]], "relaxed_in": "r²SCAN", "starting_structure": "a calculated one from the Open Quantum Materials Database"}, "ground_state": {"method": "r²SCAN", "program": "our DFT code", "energy_above_hull_meV_per_atom": 10, "magnetic_order": "none"}, "run_times": {"this_property": ["Our DFT code, r²SCAN single point with Bader charges (6 atoms, 864 k-points): 25 s on 4 vCPUs (AMD EPYC)."]}}